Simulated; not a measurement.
{"formula": "NH4V(NH3)O(PO4)", "space_group": "P2_1", "property": "spontaneous polarisation and its reversal", "method": {"name": "r²SCAN+U+rVV10 (U = 1 eV on V), by the Berry phase along a path from a relaxed non-polar structure, at 0 K", "program": "The DFT code, with our own scripts for that structure, the path, the branch and the barrier", "known_error": "In our only test against measurement of a route that moves protons, the tilting of thiourea's molecules, the polarisation was 1.9 times the measured one, and in ice a route that passes them between molecules gave one opposite to the molecules' own dipoles."}, "notes": ["The polarisation by this route is the change from the reference, a non-polar structure halfway to the reversed crystal, on the one branch that the Berry phase follows over 11 points of a path from there to the crystal, which are interpolated and not relaxed. It is the charge that this route carries, and one that moves other atoms, or turns whole molecules, can give another size or the opposite sign.", "Protons move on this route. One that turns whole molecules or groups right over isn't tried, and may be far easier, with a polarisation of another size or the opposite sign.", "The reference is the top of the path. Another route could be easier.", "References were sought only in the crystal's primitive cell. An antipolar order that needs a larger cell wasn't tried, and could lie far lower, even below the crystal.", "The remaining notes are on the crystal's structure and ground state.", "r²SCAN+U+rVV10 can choose the wrong magnetic order, or give one to a crystal that really has none.", "A U can give moments to a compound with one d electron that really has none, as it does the metal SrVO₃, and VO₂, whose ions really pair."], "caution": "Some of these results are doubtful; see the notes after them.", "structure": {"cell": {"a": 6.727, "b": 4.869, "c": 8.317, "beta": 90.19}, "sites": [["V", "2a", 0.1472, 0, 0.3364], ["P", "2a", 0.1293, 0.0453, 0.7242], ["O", "2a", 0.0323, 0.7182, 0.1894], ["O", "2a", 0.0782, 0.7394, 0.7258], ["O", "2a", 0.1214, 0.1679, 0.5499], ["O", "2a", 0.3282, 0.1426, 0.245], ["O", "2a", 0.3334, 0.0849, 0.7991], ["N", "2a", 0.3333, 0.5652, 0.9837], ["N", "2a", 0.3351, 0.6898, 0.4396], ["H", "2a", 0.2052, 0.5927, 0.0502], ["H", "2a", 0.2608, 0.5191, 0.4774], ["H", "2a", 0.3479, 0.7272, 0.9057], ["H", "2a", 0.3243, 0.3865, 0.9163], ["H", "2a", 0.437, 0.6328, 0.3546], ["H", "2a", 0.4134, 0.7566, 0.5371], ["H", "2a", 0.4522, 0.5568, 0.0611]], "relaxed_in": "r²SCAN+U+rVV10 (U = 1 eV on V)", "starting_structure": "a measured one from the Crystallography Open Database"}, "values": {"spontaneous_polarisation_μC_per_cm2": null, "switching_barrier_upper_bound_meV_per_atom": 123, "polar_well_depth_upper_bound_meV_per_atom": null, "ideal_switching_field_upper_bound_MV_per_cm": null, "polarisation_by_this_route_μC_per_cm2": 35.2, "its_components_along_the_axes_μC_per_cm2": {"b": -35.2}, "quanta_between_branches_μC_per_cm2": {"b": 28.6}, "shifts_along_the_polarisation_Å": {"V": 0.34, "P": 0.12, "O1": 0.47, "O2": 0.43, "O3": -0.47, "O4": -0.35, "O5": -0.07, "N1": 0.03, "N2": -0.58, "H1": -0.11, "H2": 0.25, "H3": 0.05, "H4": 0.08, "H5": -0.3, "H6": 0.31, "H7": 0.07}, "reference_band_gap_eV": 2.01, "reference_energy_above_the_crystal_meV_per_atom": null, "reference_structure": {"space_group": "P2_1/m", "cell": {"a": 6.834, "b": 5.05, "c": 8.206, "beta": 92.74}, "sites": [["V", "2e", 0.326, 0.25, 0.1839], ["P", "2e", 0.3823, 0.25, 0.7721], ["O", "2e", 0.1369, 0.25, 0.2914], ["O", "2e", 0.1853, 0.25, 0.6823], ["O", "2e", 0.371, 0.25, 0.9601], ["O", "4f", 0.4983, 0.5067, 0.2778], ["N", "2e", 0.8176, 0.25, 0.4968], ["N", "2e", 0.9332, 0.25, 0.9703], ["H", "2a", 0, 0, 0], ["H", "2e", 0.6964, 0.25, 0.5649], ["H", "2e", 0.7958, 0.25, 0.014], ["H", "2e", 0.9189, 0.25, 0.8461], ["H", "2e", 0.9433, 0.25, 0.571], ["H", "4f", 0.1845, 0.5821, 0.5751]]}}, "ground_state": {"method": "r²SCAN+U+rVV10", "program": "dft", "energy_above_hull_meV_per_atom": 0, "magnetic_order": "ferromagnetic", "kind_of_order_is_decided_in_this_method": false}, "notes_on_the_results": {"notes": ["The polarisation is given as this route's and not as the crystal's, since the route carries so little charge for its barrier that a field is unlikely to drive it.", "Relaxed with its symmetry held, the reference came out 123 meV per atom above the crystal. It is given with its own axes, origin and order of sites.", "The shifts of the crystal's sites run from the reference to the crystal, and are measured from the mean of the O atoms. The largest shift in any direction is 0.91 Å, of N.", "The ideal field, which is too unsure to be given as a value, came out as 246 MV/cm, from the path's steepest slope of the energy against the polarisation, with the whole crystal turning over at once. That is 3.7 times the path's mean slope, against 1.5 in a simple double well. Much of it may therefore arise because the points between the ends aren't relaxed. Real crystals switch at far lower fields, by moving the walls between domains, if they don't break down first.", "The path has a gap at every point that was calculated.", "With a U this crystal's electrons have several states, which weren't searched again in the reference. That could therefore lie lower, so its energy, the well's depth and the field aren't given as values. Where a reference slides back into the crystal, it is relaxed again from a symmetric filling of the orbitals, which can leave it tens of meV per atom too high.", "The remaining notes are on the crystal's structure and ground state.", "The magnetic order is undecided, since the lowest states are too close to rank with confidence."]}, "run_times": {"this_property": ["r²SCAN+U+rVV10 relaxation, 8 runs (32 atoms, spin-polarised): from 12 s (36 k-points, 2 steps) to 2.0 min (36 k-points, 23 steps) on 16 vCPUs (AMD EPYC), summing to 5.6 min.", "r²SCAN+U+rVV10 single point with band energies, 2 runs (32 atoms, 144 k-points, spin-polarised): 39 s (bands at 33 k-points) and 65 s (bands at 95 k-points) on 16 vCPUs (AMD EPYC).", "r²SCAN+U+rVV10 single point with Berry-phase polarisation, 14 runs (32 atoms, 120 k-points, spin-polarised): 80 s to 2.3 min each on 16 vCPUs (AMD EPYC), summing to 25 min.", "Together these used 8.6 vCPU-hours."]}}